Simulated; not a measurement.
{"material": "amorphous Ta₀.₇Ga₀.₃O₂.₂ on Si", "family": "amorphous insulators on silicon, germanium and other cubic channels", "design": {"channel": "Si", "host": "Ta", "guest": "Ga", "share": 0.3, "nitrogen": 0}, "what": "one cell of amorphous Ta₀.₇Ga₀.₃O₂.₂", "formula": "Ga9Ta21O66", "method": "Quenched from the melt with the learned potential PET-MAD, which also gave the vibrations, and relaxed with its cell in r²SCAN (our DFT code). The gap with vibrations is from one snapshot, so its difference from the gap at rest is noisy. A gap is at Γ. It passes over one filled level for every 20 anions, and up to as many empty ones that are spread over fewer than ten atoms. The optical permittivity is from r²SCAN in VASP.", "check_against_measurements": {"summary": "This method failed its check, against internal photoemission from one group on 12 channels and photoemission from seven groups on silicon. Between channels, a change in the insulator's conduction edge over the channel's valence edge was 0.68 eV off (root mean square), where 0.5 was allowed and predicting no change gives 0.70. A change of insulator was 0.69 eV off for electrons, against 0.64, and 0.87 for holes, against 0.92. Without silica, both were about twice as far off as predicting no change. Against internal photoemission, the conduction edges of insulators other than silica lay 0.5 eV too low on silicon, on average, and 0.5 eV too high on germanium. Barriers for holes were 0.7 eV too high on average, and Al₂O₃'s and HfO₂'s on silicon 0.9 to 2.3 eV too high. Nine of the alloy channels weren't compared, SiGe among them. The channel's gap, which the barrier for electrons subtracts, is unchecked, as are the density, the permittivity and the bonds.", "properties": {}}, "caveats": ["By our own rule, a cell is partly crystallised if its cations' strongest Bragg peak is over half a perfect crystal's. Glassy ones have 0.15 to 0.4 of it, and some lie between.", "The hybrid's gaps of these glasses can miss those of real films by about 2 eV either way. Silica's is 9.9 eV against a measured 8.9 (Afanas'ev and Stesmans, 2000)."], "quench_ps": 14.1, "partly_crystallised": false, "density_g_cm3": 6.694, "optical_permittivity_zz": 3.835, "gap_ev": {"r2scan": 4.098, "hse06": 5.181, "dielectric_dependent_pbe0": 6.052, "dielectric_dependent_pbe0_with_vibrations": 5.896}, "cations": {"Ga": {"anions_around": 4.333, "median_bond_angstrom": 1.863}, "Ta": {"anions_around": 5.714, "median_bond_angstrom": 1.96}}, "largest_force_left_ev_angstrom": 0.046, "structure_from_learned_potential": {"lattice_angstrom": [[11.133, 0.0, 0.0], [0.0, 11.133, 0.0], [0.0, 0.0, 11.133]], "sites_fractional": [["O", 0.4185, 0.3112, 0.5039], ["Ga", 0.2288, 0.463, 0.1125], ["O", 0.0365, 0.9626, 0.4563], ["O", 0.7023, 0.8432, 0.1337], ["Ta", 0.7368, 0.8649, 0.5527], ["O", 0.2236, 0.7266, 0.2968], ["O", 0.0766, 0.4771, 0.0387], ["Ta", 0.0273, 0.3371, 0.4632], ["O", 0.8817, 0.0051, 0.0214], ["O", 0.5194, 0.7029, 0.2629], ["O", 0.4787, 0.432, 0.2688], ["O", 0.4359, 0.0856, 0.1784], ["O", 0.7746, 0.4137, 0.1485], ["O", 0.4417, 0.0936, 0.4547], ["Ga", 0.4811, 0.5641, 0.6072], ["Ta", 0.7777, 0.4192, 0.5975], ["O", 0.351, 0.5555, 0.0562], ["O", 0.6052, 0.5532, 0.0978], ["Ta", 0.539, 0.8253, 0.8064], ["O", 0.601, 0.9645, 0.3116], ["O", 0.05, 0.8991, 0.2159], ["O", 0.5506, 0.2887, 0.0442], ["Ta", 0.0092, 0.6728, 0.6369], ["Ta", 0.3489, 0.3915, 0.3763], ["Ta", 0.0957, 0.9867, 0.6095], ["O", 0.6409, 0.2465, 0.2867], ["O", 0.0122, 0.4548, 0.3411], ["O", 0.0138, 0.1974, 0.9233], ["O", 0.3874, 0.0823, 0.7594], ["O", 0.2576, 0.0004, 0.2747], ["O", 0.6268, 0.7622, 0.4755], ["O", 0.9677, 0.8809, 0.8598], ["Ta", 0.6123, 0.3693, 0.1754], ["Ga", 0.024, 0.6289, 0.9992], ["O", 0.8578, 0.6524, 0.9985], ["Ta", 0.3829, 0.162, 0.6062], ["O", 0.365, 0.4855, 0.6904], ["O", 0.7671, 0.6487, 0.2671], ["Ta", 0.2966, 0.0069, 0.8775], ["O", 0.8735, 0.5499, 0.629], ["O", 0.2485, 0.0455, 0.5734], ["O", 0.9896, 0.65, 0.8147], ["O", 0.145, 0.7398, 0.0259], ["O", 0.844, 0.785, 0.6535], ["Ta", 0.0838, 0.6082, 0.3226], ["O", 0.2618, 0.2575, 0.6682], ["O", 0.5228, 0.7019, 0.6978], ["O", 0.9631, 0.0687, 0.685], ["Ta", 0.0157, 0.0437, 0.3016], ["Ta", 0.4239, 0.9887, 0.3335], ["Ta", 0.4699, 0.6639, 0.0896], ["O", 0.0962, 0.1378, 0.1816], ["O", 0.2228, 0.3034, 0.0677], ["O", 0.3955, 0.5682, 0.459], ["O", 0.6244, 0.4802, 0.584], ["Ga", 0.5161, 0.125, 0.0326], ["Ta", 0.2643, 0.1459, 0.1493], ["O", 0.5563, 0.1754, 0.6575], ["Ga", 0.8631, 0.7538, 0.852], ["O", 0.3697, 0.8057, 0.1291], ["Ta", 0.2108, 0.4216, 0.6761], ["Ga", 0.7753, 0.575, 0.1186], ["O", 0.3514, 0.1407, 0.9802], ["O", 0.2216, 0.9809, 0.0447], ["Ta", 0.7079, 0.1188, 0.6842], ["Ga", 0.6968, 0.0962, 0.2646], ["O", 0.0327, 0.3571, 0.6275], ["Ga", 0.0976, 0.3297, 0.9545], ["Ta", 0.9586, 0.0478, 0.8622], ["Ta", 0.7247, 0.9527, 0.0063], ["O", 0.7592, 0.0434, 0.5441], ["O", 0.3017, 0.2555, 0.2824], ["O", 0.8568, 0.0767, 0.2842], ["O", 0.007, 0.6493, 0.1893], ["Ta", 0.6822, 0.7833, 0.303], ["O", 0.3987, 0.8506, 0.4213], ["O", 0.7726, 0.2782, 0.6951], ["Ta", 0.1974, 0.8388, 0.1472], ["O", 0.6704, 0.0879, 0.0993], ["O", 0.5589, 0.9877, 0.9317], ["O", 0.1468, 0.0222, 0.8063], ["O", 0.7149, 0.8247, 0.8763], ["Ga", 0.3799, 0.7006, 0.3639], ["O", 0.7776, 0.0665, 0.8347], ["O", 0.5236, 0.723, 0.9451], ["O", 0.2309, 0.5006, 0.2727], ["O", 0.0546, 0.1832, 0.4128], ["O", 0.1663, 0.4104, 0.833], ["O", 0.1433, 0.5805, 0.6357], ["O", 0.6237, 0.9297, 0.6826], ["O", 0.8442, 0.3501, 0.4634], ["O", 0.0115, 0.6782, 0.46], ["O", 0.1979, 0.3972, 0.4798], ["O", 0.0957, 0.8244, 0.6487], ["O", 0.807, 0.8617, 0.3953], ["O", 0.3706, 0.8613, 0.8321]]}, "structure_after_r2scan": {"lattice_angstrom": [[10.575, -0.171, -0.129], [-0.171, 11.298, 0.051], [-0.129, 0.051, 11.39]], "sites_fractional": [["O", 0.4188, 0.3104, 0.5018], ["Ga", 0.2265, 0.47, 0.1126], ["O", 0.0477, 0.9823, 0.4727], ["O", 0.6661, 0.8336, 0.1292], ["Ta", 0.7358, 0.8613, 0.5559], ["O", 0.2231, 0.7198, 0.2896], ["O", 0.0799, 0.4834, 0.0175], ["Ta", 0.0176, 0.337, 0.4437], ["O", 0.8721, 0.9762, 0.0211], ["O", 0.5182, 0.6986, 0.2727], ["O", 0.4938, 0.4356, 0.2788], ["O", 0.4399, 0.0958, 0.1892], ["O", 0.7961, 0.4345, 0.1511], ["O", 0.4411, 0.0952, 0.4573], ["Ga", 0.483, 0.5418, 0.6077], ["Ta", 0.7941, 0.4058, 0.5996], ["O", 0.3561, 0.5688, 0.0729], ["O", 0.6183, 0.5722, 0.1008], ["Ta", 0.5259, 0.8091, 0.7907], ["O", 0.6064, 0.9668, 0.3125], ["O", 0.052, 0.8891, 0.2232], ["O", 0.5626, 0.3036, 0.0524], ["Ta", 0.0151, 0.667, 0.6312], ["Ta", 0.3525, 0.3957, 0.3752], ["Ta", 0.1018, 0.9855, 0.6293], ["O", 0.6618, 0.2521, 0.277], ["O", 0.9984, 0.4503, 0.3251], ["O", 0.0038, 0.19, 0.9359], ["O", 0.3801, 0.1358, 0.7753], ["O", 0.2485, 0.013, 0.2795], ["O", 0.6174, 0.763, 0.4735], ["O", 0.9799, 0.8769, 0.8615], ["Ta", 0.6301, 0.3827, 0.1808], ["Ga", 0.0319, 0.6307, 0.9666], ["O", 0.8615, 0.6623, 0.9868], ["Ta", 0.3823, 0.1654, 0.6043], ["O", 0.3655, 0.4539, 0.6871], ["O", 0.7732, 0.6642, 0.271], ["Ta", 0.3188, 0.0261, 0.8812], ["O", 0.8732, 0.5542, 0.6204], ["O", 0.2716, 0.0232, 0.5974], ["O", 0.9917, 0.6524, 0.8057], ["O", 0.151, 0.7376, 0.0265], ["O", 0.8415, 0.78, 0.6624], ["Ta", 0.0793, 0.604, 0.3156], ["O", 0.2272, 0.2403, 0.6289], ["O", 0.5121, 0.681, 0.6947], ["O", 0.9488, 0.0592, 0.6982], ["Ta", 0.0306, 0.0336, 0.3064], ["Ta", 0.4225, 0.9926, 0.3376], ["Ta", 0.4831, 0.6792, 0.0948], ["O", 0.0873, 0.131, 0.174], ["O", 0.2159, 0.3121, 0.0752], ["O", 0.3971, 0.5648, 0.4616], ["O", 0.6312, 0.4619, 0.5953], ["Ga", 0.5217, 0.1428, 0.0466], ["Ta", 0.2618, 0.1554, 0.1523], ["O", 0.5653, 0.1601, 0.6546], ["Ga", 0.8591, 0.7591, 0.8422], ["O", 0.3807, 0.8227, 0.1432], ["Ta", 0.1972, 0.404, 0.6674], ["Ga", 0.8079, 0.596, 0.1277], ["O", 0.3495, 0.1585, 0.9944], ["O", 0.2244, 0.982, 0.0413], ["Ta", 0.7257, 0.1103, 0.685], ["Ga", 0.7029, 0.1, 0.2607], ["O", 0.005, 0.3631, 0.6093], ["Ga", 0.0918, 0.3263, 0.9562], ["Ta", 0.9572, 0.0394, 0.8736], ["Ta", 0.7006, 0.945, 0.0067], ["O", 0.7589, 0.0343, 0.5431], ["O", 0.3008, 0.2627, 0.2821], ["O", 0.8635, 0.0592, 0.2872], ["O", 0.9909, 0.6381, 0.1845], ["Ta", 0.6813, 0.7893, 0.3085], ["O", 0.3906, 0.8533, 0.4179], ["O", 0.7886, 0.268, 0.6994], ["Ta", 0.2014, 0.843, 0.1398], ["O", 0.6797, 0.0883, 0.0993], ["O", 0.5267, 0.0018, 0.9466], ["O", 0.152, 0.0306, 0.8128], ["O", 0.7012, 0.8242, 0.8753], ["Ga", 0.3803, 0.7003, 0.3714], ["O", 0.7673, 0.0578, 0.8431], ["O", 0.4954, 0.7345, 0.9399], ["O", 0.2287, 0.4976, 0.2709], ["O", 0.058, 0.1915, 0.3934], ["O", 0.154, 0.3769, 0.8193], ["O", 0.1497, 0.5722, 0.647], ["O", 0.619, 0.9163, 0.6806], ["O", 0.8267, 0.3441, 0.4551], ["O", 0.022, 0.6678, 0.4581], ["O", 0.1901, 0.4064, 0.4744], ["O", 0.0989, 0.8238, 0.6467], ["O", 0.8163, 0.8562, 0.407], ["O", 0.3702, 0.886, 0.7994]]}, "run_times": ["r²SCAN and HSE06 on the channel's crystal in our DFT code (8 atoms): 26 s on 16 vCPUs (Intel Xeon).", "melt, quench and vibrations of the glass with PET-MAD, 6 runs (96 atoms): 1,334 to 1,470 s each on 4 vCPUs (AMD EPYC).", "r²SCAN relaxation of the glass in our DFT code, 6 runs (96 atoms): 262 to 1,346 s each on 16 vCPUs (Intel Xeon).", "levels of the glass in our DFT code, once with HSE06 and twice with dielectric-dependent PBE0, 6 runs (96 atoms): 199 to 404 s each on 16 vCPUs (AMD EPYC).", "melt and quench of the insulator on the channel with PET-MAD, 10 runs (219 atoms): 536 to 1,409 s each on 16 vCPUs (AMD EPYC, Intel Xeon).", "r²SCAN relaxation of the stack in our DFT code, 10 runs (219 atoms): 137 to 430 s each on 16 vCPUs (AMD EPYC, Intel Xeon)."]}